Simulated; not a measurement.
{"material": "amorphous Al₀.₇Ta₀.₃O₁.₈ on Si", "family": "amorphous insulators on silicon, germanium and other cubic channels", "design": {"channel": "Si", "host": "Al", "guest": "Ta", "share": 0.3, "nitrogen": 0}, "what": "band alignment of amorphous Al₀.₇Ta₀.₃O₁.₈ and Si(001), as the mean of 10 stacks", "method": "A stack is periodic, with two abrupt interfaces on Si(001), and has no native oxide, interlayer or hydrogen. No fixed charge is added. The insulator has just enough extra anions to take the electrons of the faces' cut bonds. The insulator was melted and quenched between the faces by the learned potential PET-MAD, with every mass set to 25 u, under restraints that keep the channel whole, its back bonds free of anions, the anions apart and the film unpolarised. Then r²SCAN relaxed it for up to about eight steps at one k-point, with the channel's inner planes held, and lined up the two sides by the potentials at their atoms. The insulator's edges are medians over 6 cells of the glass alone, which PET-MAD quenched and r²SCAN relaxed. They are from PBE0 with 1/ε∞ of exact exchange, in one snapshot of PET-MAD's zero-point and 300 K vibrations. The channel's edges are HSE06's at r²SCAN's lattice, with the valence edge raised as spin–orbit coupling raises r²SCAN's. The code is our DFT code, but for the channel's lattice and spin–orbit shift and the glass's ε∞, which are VASP's. VASP is version 6.6.1, in our patched build r9 for the channel, and our patched build r10 for the permittivity. Stacks and cells of the glass are tested by their structures, with limits of our own, and those that fail are left out of the means. A stack fails if no chain of bonds leads through its insulator, if it holds a molecule of N₂, or if it partly crystallised. A cell of the glass fails for either of the last two reasons, and also counts as partly crystallised if neighbouring cations' bond-order vectors q₆ overlap by over 0.5 on average. One with a bond between two anions is also run in r²SCAN on 2×2×2 k-points, and fails unless it has a gap of at least 0.5 eV there. Any that fail several tests are counted under only one. The method's own check against measurements was made without these tests. In 6 of the 6 cells of the glass that count, the conduction edge passes over a different number of empty levels in the snapshot than at rest, so its shift with the vibrations is partly a change of level. PET-MAD gives forces in two ways, as the gradient of its energy and by a quicker direct prediction, which needn't agree with it. The glass alone was quenched with the gradient. The stacks, and the glasses in the method's own check against measurements, were quenched with the direct forces. On average, the middles of the stacks' films are 94% as dense as the glass. The optical permittivity is from r²SCAN in VASP.", "check_against_measurements": {"summary": "This method failed its check, against internal photoemission from one group on 12 channels and photoemission from seven groups on silicon. Between channels, a change in the insulator's conduction edge over the channel's valence edge was 0.68 eV off (root mean square), where 0.5 was allowed and predicting no change gives 0.70. A change of insulator was 0.69 eV off for electrons, against 0.64, and 0.87 for holes, against 0.92. Without silica, both were about twice as far off as predicting no change. Against internal photoemission, the conduction edges of insulators other than silica lay 0.5 eV too low on silicon, on average, and 0.5 eV too high on germanium. Barriers for holes were 0.7 eV too high on average, and Al₂O₃'s and HfO₂'s on silicon 0.9 to 2.3 eV too high. Nine of the alloy channels weren't compared, SiGe among them. The channel's gap, which the barrier for electrons subtracts, is unchecked, as are the density, the permittivity and the bonds.", "properties": {}}, "caveats": ["The potential feels no long-range field, and it sets where the ions near the interface end up, and so the interface's dipole. Melting eight pairs again in r²SCAN moved their mean barriers by up to 0.7 eV, and the standard errors leave that out.", "A stack has a gap if r²SCAN gives it over 0.3 eV at its one k-point. The others are averaged in, and the mean is unsound if they are the majority.", "By our own rule, a cell is partly crystallised if its cations' strongest Bragg peak is over half a perfect crystal's. Glassy ones have 0.15 to 0.4 of it, and some lie between.", "The hybrid's gaps of these glasses can miss those of real films by about 2 eV either way. Silica's is 9.9 eV against a measured 8.9 (Afanas'ev and Stesmans, 2000)."], "why_null": "On silicon, melts by this potential put the conduction edges of Al₂O₃, AlN and ZrO₂ 0.9 to 1.7 eV below those from internal photoemission, so such melts' barriers are left null where the cations are mostly Al or mostly Zr.", "against_photoemission": "This very pair wasn't compared. In the check's Al₂O₃ on Si, the insulator's conduction edge over the channel's valence edge is 1.37 eV below the median of 4 series of measurements (whose values span 0.6 eV), and the barrier for holes is 1.87 eV above the median of 6 series of measurements (whose values span 1.0 eV). This design may miss by another amount.", "percent_of_stacks_with_a_gap": 90.0, "channel_gap_ev": 1.117, "values": {"electron_barrier_ev": null, "hole_barrier_ev": null, "insulator_gap_ev": 6.814, "density_g_cm3": 4.653, "optical_permittivity": 3.093}, "standard_errors_of_sampling": {"electron_barrier_ev": null, "hole_barrier_ev": null, "insulator_gap_ev": 0.127, "density_g_cm3": 0.071, "optical_permittivity": 0.038}, "standard_deviation_between_stacks_ev": 0.371, "with_the_glass_edges_from": {"r2scan": {"electron_barrier_ev": null, "hole_barrier_ev": null}, "hse06": {"electron_barrier_ev": null, "hole_barrier_ev": null}, "dielectric_dependent_pbe0_at_rest": {"electron_barrier_ev": null, "hole_barrier_ev": null}}, "tests_of_the_structures": {"stacks": {"calculated": 10, "passed": 10}, "cells_of_the_glass": {"calculated": 6, "passed": 6}}, "definitions": "The barrier for holes is the channel's valence edge less the insulator's, and that for electrons is the insulator's conduction edge less the channel's. By our own rule, the glass's valence edge passes over one filled level for every 20 anions, which in oxides usually puts it 0.2 to 0.7 eV under the highest, and with nitrogen can put it further. Its conduction edge passes over up to as many empty levels that are spread over fewer than ten atoms.", "run_times": ["r²SCAN and HSE06 on the channel's crystal in our DFT code (8 atoms): 26 s on 16 vCPUs (Intel Xeon).", "melt and quench of the insulator on the channel with PET-MAD, 10 runs (227 atoms): 922 to 2,918 s each on 16 vCPUs (AMD EPYC).", "r²SCAN relaxation of the stack in our DFT code, 10 runs (227 atoms): 101 to 297 s each on 16 vCPUs (AMD EPYC, Intel Xeon).", "melt, quench and vibrations of the glass with PET-MAD, on its energy's gradient, 6 runs (112 atoms): 3,404 to 3,529 s each on 4 vCPUs (AMD EPYC).", "r²SCAN relaxation of the glass in our DFT code, 6 runs (112 atoms): 133 to 341 s each on 16 vCPUs (AMD EPYC, Intel Xeon).", "levels of the glass in our DFT code, once with HSE06 and twice with dielectric-dependent PBE0, 6 runs (112 atoms): 190 to 817 s each on 16 vCPUs (AMD EPYC, Intel Xeon)."]}